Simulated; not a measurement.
{"formula": "TlSr4Al2O9", "space_group": "I4/mmm", "property": "electric field gradients and quadrupole couplings", "method": {"name": "r²SCAN", "program": "dft", "known_error": "In our tests on 74 crystals, none a known magnet or with a U, 83 quadrupole couplings lay typically 10% from the measured ones, but small ones can be far off, and in four salts with nearly degenerate d orbitals Fe's Mössbauer splittings were mostly 1.6 to 3 times too large."}, "notes": ["The gradients are for atoms at rest. Vzz is the tensor's principal value of largest size. A coupling is the size of eQVzz/h, for the isotope's tabulated quadrupole moment Q (Stone, IAEA, INDC(NDS)-0833, 2021). A site's number counts its element's sites in the structure's order.", "Spin–orbit coupling is left out, which can move the gradients at and beside Tl. In our tests it moved some heavy elements' by next to nothing, and Bi's in Bi₂Se₃ by over half.", "We haven't compared a gradient at Tl with measurement, so the known error doesn't cover it.", "The gradients are those of the magnetic state, whose order, uneven filling of the orbitals or slight distortion can give a site a gradient or an asymmetry that the structure's symmetry forbids. Where it makes a site's atoms differ, the largest is given. An NQR line leaves out the hyperfine field of that order, which would split it.", "The remaining notes are on the crystal's structure and ground state.", "Without a U, r²SCAN can turn an insulating oxide or halide with moments into a metal.", "r²SCAN can give a metal moments that are too large, or that the real one lacks, and can choose the wrong order."], "caution": "Some of these results are doubtful; see the notes after them.", "values": {"sites": {"Tl": {"Vzz_1e21_V_per_m2": -55.8, "asymmetry": 0.0}, "Sr1": {"Vzz_1e21_V_per_m2": -0.08, "asymmetry": 0.91, "isotope": "87Sr", "quadrupole_coupling_size_MHz": 0.566, "highest_NQR_line_MHz": 0.088}, "Sr2": {"Vzz_1e21_V_per_m2": -3.36, "asymmetry": 0.02, "isotope": "87Sr", "quadrupole_coupling_size_MHz": 24.8, "highest_NQR_line_MHz": 4.13}, "Al": {"Vzz_1e21_V_per_m2": 2.01, "asymmetry": 0.0, "Vzz_axis": "along c (towards a neighbouring O)", "isotope": "27Al", "quadrupole_coupling_size_MHz": 7.14, "highest_NQR_line_MHz": 2.14}, "O1": {"Vzz_1e21_V_per_m2": -9.75, "asymmetry": 0.03, "isotope": "17O", "quadrupole_coupling_size_MHz": 6.04, "highest_NQR_line_MHz": 1.81}, "O2": {"Vzz_1e21_V_per_m2": 14.9, "asymmetry": 0.0, "isotope": "17O", "quadrupole_coupling_size_MHz": 9.25, "highest_NQR_line_MHz": 2.77}, "O3": {"Vzz_1e21_V_per_m2": 1.77, "asymmetry": 0.01, "isotope": "17O", "quadrupole_coupling_size_MHz": 1.1, "highest_NQR_line_MHz": 0.329}, "O4": {"Vzz_1e21_V_per_m2": -2.8, "asymmetry": 0.25, "isotope": "17O", "quadrupole_coupling_size_MHz": 1.73, "highest_NQR_line_MHz": 0.514}}}, "structure": {"cell": {"a": 3.67, "c": 31.285}, "sites": [["Tl", "2a", 0, 0, 0], ["Sr", "4e", 0, 0, 0.2928], ["Sr", "4e", 0, 0, 0.4169], ["Al", "4e", 0, 0, 0.153], ["O", "2b", 0, 0, 0.5], ["O", "4e", 0, 0, 0.0655], ["O", "4e", 0, 0, 0.2119], ["O", "8g", 0, 0.5, 0.1435]], "relaxed_in": "r²SCAN", "starting_structure": "a guess, made by putting other elements into another crystal's structure, and relaxing or resizing it with learned potentials"}, "ground_state": {"method": "r²SCAN", "program": "dft", "energy_above_hull_meV_per_atom": 11, "magnetic_order": "ferromagnetic", "kind_of_order_is_decided_in_this_method": false}, "notes_on_the_results": {"notes": ["By Löwdin's projections, Al's p orbital along the axis of Vzz holds 0.41 electrons, and the two across it 0.45 each on average. These counts move charge from anions to cations, so they compare only between sites with like neighbours, and to about 0.03 electron. In our tests an imbalance of under 0.2 electron followed the gradient poorly.", "At Tl, Sr1, Sr2, O1, O2, O3 and O4, a coarser mesh of k-points may change the gradient by up to a quarter, or by 0.04 × 10²¹ V/m² where it is small.", "Where the asymmetry is near 1, Vzz's sign and axis say little.", "The remaining notes are on the crystal's structure and ground state.", "The crystal's relaxation began in space group Fmm2 with 16 atoms in the primitive cell, and ended within 0.03 Å of the higher symmetry of space group I4/mmm.", "The magnetic order is undecided, since the lowest states are too close to rank with confidence.", "The ground state's Fermi level lies about 0.6 eV below a gap of about 1.6 eV, with 1 hole between them for every 16 atoms."]}, "run_times": {"this_property": ["r²SCAN single point with electric field gradients, 2 runs (16 atoms, spin-polarised): 79 s (400 k-points) and 7.9 min (864 k-points) on 16 vCPUs (Intel Xeon).", "r²SCAN single point (16 atoms, 400 k-points, spin-polarised): 1.7 min on 16 vCPUs (Intel Xeon).", "Together these used 2.9 vCPU-hours."]}}